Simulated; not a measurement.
{"formula": "CaRu2GeSi", "space_group": "I4mm", "property": "Mössbauer parameters", "of": {"nucleus": "99Ru"}, "method": {"name": "r²SCAN", "program": "dft", "known_error": "In our tests its isomer shifts missed 11 measured ones by 0.06 mm/s on average, of a range of 1.9."}, "notes": ["The parameters are for atoms at rest. Velocities are for the γ ray of 89.4 keV. The coupling is eQVzz, for the excited level's tabulated quadrupole moment Q of +231 mb (Stone, IAEA, INDC(NDS)-0833, 2021).", "The isomer shift is against Ru metal, from the density at the nucleus by a straight line that is fitted to the measured shifts of 11 sites. Four of those are complex ions, which we calculated in salts of our own choice. We haven't compared this nucleus's calculated couplings with measured ones."], "structure": {"cell": {"a": 4.219, "c": 9.787}, "sites": [["Ca", "2a", 0, 0, 0], ["Ru", "4b", 0, 0.5, 0.2464], ["Ge", "2a", 0, 0, 0.3708], ["Si", "2a", 0, 0, 0.6403]], "relaxed_in": "r²SCAN", "starting_structure": "a calculated one from the Open Quantum Materials Database"}, "values": {"sites": {"Ru": {"isomer_shift_mm_per_s": -0.38, "quadrupole_coupling_mm_per_s": 0.65, "Vzz_1e21_V_per_m2": 8.33, "asymmetry": 0.23, "Vzz_axis": "along c"}}}, "ground_state": {"method": "r²SCAN", "program": "dft", "energy_above_hull_meV_per_atom": 0, "magnetic_order": "none"}, "notes_on_the_results": {"notes": ["By Löwdin's projections, Ru's d orbitals hold 7.58 electrons, and dxy + dx²−y² − (dxz + dyz)/2 − dz² is −0.22, with z along the axis of Vzz. These counts move charge from anions to cations, so they compare only between sites with like neighbours, and to about 0.03 electron. A positive imbalance makes Vzz more positive, but uneven p orbitals, which aren't counted, often outweigh it."]}, "run_times": {"this_property": ["r²SCAN single point with electric field gradients, 2 runs (5 atoms): 19 s (2,025 k-points) and 38 s (4,800 k-points) on 4 vCPUs (AMD EPYC).", "r²SCAN single point (5 atoms, 1,125 k-points): 16 s on 4 vCPUs (AMD EPYC).", "Together these used 4.9 vCPU-minutes."]}}